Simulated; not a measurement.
{"formula": "Cu2GeSe3", "space_group": "Cc", "property": "surface energy and work function", "of": {"face": "(1 1 0)", "terminations": ["half a plane of Cu, with Se at 0.29 Å and Cu at 1.01 Å beneath it as cut", "half a plane of Cu, with Se at 0.60 Å and Cu at 0.95 Å beneath it as cut"]}, "method": {"name": "r²SCAN on a slab", "program": "dft", "known_error": "In our r²SCAN tests, work functions were 0.2 eV too low on average and up to 0.7 (37 faces of 16 crystals), and five elements' mean surface energies within 21% of measurement; compounds' are untested."}, "notes": ["The surface stress is rough: in our test on one face of a metal, it went from 0.8 to 1.9 N/m with the mesh and the thickness.", "The cut leaves half of one plane on each side, and a face that ends in a whole plane can have very different values.", "The cut breaks 10.9 Cu–Se (2.39 to 2.43 Å) bonds per nm², for the two new faces together.", "The slab's two sides differ, so its energy and stress are their means, and any pair of numbers is in the order of the terminations.", "The slab is bare and stoichiometric. A learned potential (PET-OMat) chose its cut and starting positions, from which r²SCAN relaxed it, with its middle held. A reconstruction may have been missed, and no other thickness was tried.", "The remaining notes are on the crystal's structure and ground state.", "r²SCAN puts Cu's and Ag's filled d levels too high, so such a compound's gap is typically 0.6 to 1.1 eV too narrow, and can close."], "caution": "Some of these results are doubtful; see the notes after them.", "values": {"mean_surface_energy_J_per_m2": 0.38, "work_function_eV": null, "mean_tensile_surface_stress_averaged_over_directions_N_per_m": 0.0, "outer_atoms_move_out_from_slab_middle_A": [{"Cu": -0.92}, {"Cu": -0.83}]}, "structure": {"cell": {"a": 6.784, "b": 11.822, "c": 6.826, "beta": 109.16}, "sites": [["Cu", "4a", 0, 0.0842, 0], ["Cu", "4a", 0.0117, 0.2521, 0.5025], ["Ge", "4a", 0.0228, 0.4129, 0.0196], ["Se", "4a", 0.3798, 0.0847, 0.1314], ["Se", "4a", 0.3851, 0.2498, 0.6321], ["Se", "4a", 0.3931, 0.4151, 0.1281]], "relaxed_in": "r²SCAN", "starting_structure": "a measured one from the Crystallography Open Database", "slab": {"atoms": 48, "thickness_A": 11.3, "surface_cell": {"a": 6.83, "b": 13.63, "gamma": 99.4}}}, "ground_state": {"method": "r²SCAN", "program": "dft", "energy_above_hull_meV_per_atom": 12, "magnetic_order": "none"}, "notes_on_the_results": {"notes": ["The crystal has next to no gap, but the slab has one of 0.33 eV, and its Fermi level is taken at the middle of that. So its levels are unreliable, and aren't given as values.", "Relaxing moves Cu atoms by up to 1.2 Å, so the values are of a face that has rearranged, and may no longer end as it was cut.", "The atoms of so soft a crystal can stay where the learned potential left them, with forces under the limit, so the outer atoms' moves are unsure.", "Another cut of this face gives 0.41 J/m², as the mean of its two sides."]}, "run_times": {"this_property": ["The learned potential PET-OMat, first guess at the structure, which DFT may not use (12 atoms): 7 s on 4 vCPUs (Intel Xeon).", "The learned potential PET-OMat, screening and relaxations of candidate slabs, 3 runs (at most 112 atoms): from 47 s (1 face) to 5.4 min (15 faces) on 16 vCPUs, summing to 7.2 min.", "r²SCAN relaxation in a fixed cell, 5 runs (cell with vacuum): from 80 s (24 atoms, 36 k-points, 5 steps) to 3.1 min (48 atoms, 18 k-points, 6 steps) on 16 vCPUs, summing to 11 min.", "r²SCAN single point, 9 runs: from 50 s (12 atoms, 704 k-points) to 2.0 min (24 atoms, 384 k-points) on 16 vCPUs (AMD EPYC), summing to 13 min.", "r²SCAN single point with band energies, 3 runs (cell with vacuum): from 99 s (24 atoms, 64 k-points, bands at 20 k-points) to 4.7 min (48 atoms, 32 k-points, bands at 17 k-points) on 16 vCPUs, summing to 8.1 min.", "Together these used 10 vCPU-hours.", "These runs were for 5 cuts of its faces together."]}}